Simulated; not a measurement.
{"formula": "LaNi3In2", "space_group": "P-62m", "property": "Bader charges", "method": {"name": "r²SCAN, with Bader's analysis of the density", "program": "our DFT code", "known_error": "In our tests on over 100 crystals, our DFT code's and VASP's mean charges of an element differed by 0.01 e in the median, and by about 0.3 e at most, in perchlorates, where our DFT code's match a calculation with all the electrons."}, "notes": ["Sites are numbered by element in the order of the structure's list, and are given only where an element's atoms differ by 0.05 e or more.", "A Bader charge is not an oxidation state: in a salt it's usually smaller, and in an alloy it also counts how the atoms share the space.", "Our own script averages the atoms' charges, and gives any maximum of the density on a bond between two like atoms of a non-metal or metalloid to those atoms.", "Electrons between the atoms, as in an electride, count as an atom's unless the density has a maximum there."], "caution": "The crystal's structure or ground state is in some doubt; see the notes after the results.", "structure": {"cell": {"a": 9.35, "c": 4.288}, "sites": [["La", "1a", 0, 0, 0], ["La", "2d", "1/3", "2/3", 0.5], ["Ni", "3g", 0.2996, 0, 0.5], ["Ni", "6j", 0.1666, 0.3541, 0], ["In", "3f", 0.5011, 0, 0], ["In", "3g", 0.728, 0, 0.5]], "relaxed_in": "r²SCAN", "starting_structure": "a calculated one from the Materials Project"}, "values": {"mean_charges_e": {"La": 1.44, "Ni": -0.47, "In": -0.02}, "charges_of_unlike_sites_e": {"La1": 1.35, "La2": 1.48, "Ni1": -0.39, "Ni2": -0.51, "In1": -0.06, "In2": 0.02}, "mean_basin_volumes_Å3": {"La": 21.8, "Ni": 15.3, "In": 20.3}}, "ground_state": {"method": "r²SCAN", "program": "our DFT code", "energy_above_hull_meV_per_atom": 39, "magnetic_order": "ferromagnetic", "kind_of_order_is_decided_in_this_method": false}, "notes_on_the_results": {"notes": ["The remaining notes are on the crystal's structure and ground state.", "The magnetic order is undecided, since the lowest states are too close to rank with confidence. DFT often gives a metal weak moments that the real one lacks, so this one's may not be real."]}, "run_times": {"this_property": ["Our DFT code, r²SCAN single point with Bader charges (18 atoms, 432 k-points, spin-polarised): 2.0 min on 16 vCPUs (AMD EPYC)."]}}